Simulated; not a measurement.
{"formula": "CaMnNiP2", "space_group": "I-4m2", "property": "optical response and colour of a metal", "method": {"name": "r²SCAN", "program": "dft", "known_error": "In our tests on 21 metals, its reflectance near 633 nm missed the measured one by 4 percentage points in the median, but by 19 to 28 in copper, TiN and AuAl₂, and in an earlier test by 38 in VN."}, "notes": ["The spectrum is that of independent particles, without local fields or spin–orbit coupling. The free electrons' damping isn't calculated, but taken as 0.1 eV. The transitions between bands are smeared by 0.1 eV, and their lifetimes, which would smooth peaks and dips, are left out.", "A reflectance is a flat surface's at normal incidence, and the colour is that of its mirror reflection in daylight. They and ε are means over polarisations. The film is free-standing and has that mean ε, and the sunlight is AM1.5G. The sphere is far smaller than the wavelength, and a value for a range is a mean over photon energy.", "These are the figures of the magnetic order that is given, and can change much with that order. The plasma energy and colour can be far off if the moments are false.", "The lowest plasmon is taken as the first energy at which ε₁ rises through zero with an ε₂ under 2, or under 5 if that zero is sharp. The strongest peak of energy loss can lie far higher. Over 8 eV ε₁ often grazes zero, so the plasmon can be many eV wide, and another zero could have counted. Its energy hasn't been tested against measurement.", "The remaining notes are on the crystal's structure and ground state.", "r²SCAN can give a metal moments that are too large, or that the real one lacks, and can choose the wrong order."], "structure": {"cell": {"a": 3.92, "c": 9.918}, "sites": [["Ca", "2a", 0, 0, 0], ["Mn", "2c", 0, 0.5, 0.25], ["Ni", "2d", 0, 0.5, 0.75], ["P", "4e", 0, 0, 0.3764]], "relaxed_in": "r²SCAN", "starting_structure": "a calculated one from the Alexandria database"}, "values": {"unscreened_plasma_energy_of_free_electrons_eV": 3.48, "least_unscreened_plasma_energy_over_polarisations_eV": 3.16, "polarisation_of_plasmon_and_onset": "along c", "lowest_plasmon_eV": 17.23, "interband_onset_eV": null, "reflectance_percent": {"450 nm": 39, "550 nm": 39, "633 nm": 41, "650 nm": 42}, "permittivity_at_633_nm": {"ε1": 3.6, "ε2": 12}, "interband_ε2": {"0.5 eV": 26, "0.75 eV": 23, "1 eV": 18, "1.25 eV": 21, "1.5 eV": 17, "2 eV": 12, "3 eV": 10, "5 eV": 8.0}, "colour_CIELAB": {"L*": 70, "a*": 0, "b*": 1, "C*": 1}, "sunlight_absorbed_by_an_opaque_piece_percent": 54, "daylight_through_a_10_nm_film_percent": 36, "width_of_hyperbolic_range_eV": 0.0, "absorption_of_a_small_sphere_in_water_um2_per_um3": {"400 to 700 nm": 16, "700 to 1350 nm": 7.3}, "mean_interband_ε2_from_800_to_2500_nm": 21}, "ground_state": {"method": "r²SCAN", "program": "dft", "energy_above_hull_meV_per_atom": 87, "magnetic_order": "ferromagnetic"}, "notes_on_the_results": {"notes": ["The free electrons' plasma energy is 3.48 eV (3.2 across c and 4.0 along c). The plasmon is given for light polarised along c, where the crystal conducts best. That polarisation's ε₁ first rises through zero at 0.91 eV, but with an ε₂ of 22 that is too damped to count as a plasmon. The lowest zero that is sharp, or has little loss, is the plasmon at 17.23 eV.", "Up to 8 eV, the mean ε₂ of the transitions between bands has a local peak of 29 at 0.6 eV. For light polarised along c, the ε₂ of the transitions between bands is already over 1 at 0.3 eV, the lowest energy that is looked at, so no onset is given. A clear window, in which it stays under 1 just above the plasmon, is looked for only where the plasmon lies under 5 eV.", "At 633 nm, depending on the polarisation, it reflects 40% across c and 44% along c, a contrast of 5 points by the unrounded values.", "The absorption of a small sphere of it in water has no strong, clear peak between 0.5 and 5 eV, but rises to 44 μm² per μm³ by 5 eV. The sphere's plasmon needs ε₁ near −3.5 and a small ε₂.", "From 6.27 eV to 7.80 eV, ε₁ is negative for one polarisation and positive for another, and that is the widest of several such stretches. But to count as hyperbolic it has to be larger in size than ε₂ in both, and no such range is 0.05 eV wide. Within that stretch it comes nearest at 7.55 eV, where ε is 2.0 + 6.5i across c and −2.3 + 7.6i along c."]}, "run_times": {"this_property": ["r²SCAN single point with independent-particle optics (5 atoms, 1,200 k-points, 300-point k-mesh for the optics, 68 bands, k·p interpolation between the k-points, spin-polarised): 79 s on 4 vCPUs (AMD EPYC)."]}}